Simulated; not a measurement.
{"material": "Sr(111) on Nb₂O₅(111) (B-type pentoxide structure)", "family": "metal films on ceramics with which they would react", "design": {"metal": "Sr(111)", "substrate": "Nb2O5(111)"}, "interface": "Sr(111) on Nb₂O₅(111) (B-type pentoxide structure)", "metal_structure": "fcc", "model": "A clean film on a clean face, at 0 K. It is strained to a common cell with at least six of its atoms to a layer, and never to a smaller one or a multiple of that, even where the two lattices match, so it usually meets the face at many different sites. The work of adhesion is the work to part them, or twice the metal's surface energy if that is less. The contact angle follows from it by the Young–Dupré equation.", "method": "r²SCAN+rVV10 with PAW at 450 eV, in the DFT code. The learned potential PET-MAD searched for the face's reconstruction and the film's placing, and DFT relaxed the lowest that it found, with the ceramic's lower half held and the film's outer layers rigid. There is no dipole correction. Each material's crystal and surface energy, and an insulator's band edges, were calculated once beforehand, and aren't among this design's timed runs.", "check_against_measurements": {"summary": "This method failed its check. On 45 pairs that would react, changes in the work of adhesion were 1.3 J/m² from those of liquid drops, mostly read at second hand, where 0.45 was allowed and predicting none gives 0.94. Under half of the large changes had the right sign. The drops' works were divided by 0.78, for temperature. A real drop lies on the products of its reaction, while this film lies on the unreacted crystal. The angle was not scored, and the height and any barrier are unchecked.", "properties": {}}, "known_limit": "The work to part is the strained film's, while the metal's surface energy is the unstrained one. The contact angle, the cap on the work of adhesion and any interface energy therefore mix the two, and may be biased where the strain changes the film's area by over 5%, as it does in this cell. The size of that bias wasn't calculated.", "warnings": ["To fit the cell, the film is strained by over 7% in one direction, far more than a thick film would hold. The work to part is that strained film's, while the metal's surface energy, which sets the contact angle and caps the work of adhesion, is the unstrained one.", "A barrier below about 1 eV may be no barrier at all, since r²SCAN's Fermi level stops near its own conduction edge, which lies up to 0.8 eV below HSE06's.", "There is no Hubbard U, and no spin unless the metal is a magnet, so electrons that pass to the oxide's cations are poorly described."], "caution": "Some of these results are doubtful; see the notes after them.", "work_of_adhesion_J_per_m2": 0.86, "work_to_part_J_per_m2": 2.07, "work_to_part_before_sides_relax_J_per_m2": 4.43, "work_to_part_by_PET_MAD_J_per_m2": 1.98, "given_back_as_sides_relax_J_per_m2": {"film": 0.32, "ceramic": 2.04}, "contact_angle_degrees": 0, "metal_surface_energy_J_per_m2": 0.43, "ceramic_surface_energy_mean_of_both_faces_J_per_m2": 0.99, "first_layer_above_highest_ceramic_atom_angstrom": 0.51, "first_layer_to_nearest_ceramic_atom": {"Sr–O": {"least_angstrom": 2.25, "mean_angstrom": 2.39, "film_atoms": 6, "film_atoms_near_the_least": 6, "near_means_within_angstrom": 0.35}, "Sr–Nb": {"least_angstrom": 3.25, "mean_angstrom": 3.36, "film_atoms": 6, "film_atoms_near_the_least": 6, "near_means_within_angstrom": 0.35}}, "in_the_top_angstrom_of_a_cell_of_the_bare_face": "5 O and 2 Nb", "area_angstrom2": 100.8, "film_principal_strains": [0.0713, -0.016], "angle_as_laid_between_film_shortest_in_plane_bond_and_face_shortest_repeat_degrees": 0.0, "k_mesh": [4, 2, 1], "electron_barrier_with_HSE06_edges_eV": 0.25, "ceramic_HSE06_gap_on_its_mesh_eV": 4.18, "barrier_range_over_the_middle_atoms_eV": 0.8, "barrier_definition": "The bulk's HSE06 conduction edge, lined up on the electrostatic potential at the slab's middle atoms, less the slab's r²SCAN+rVV10 Fermi level. The range is the span of those atoms' line-ups. That span is between single sites of a thin, relaxed slab, and isn't the mean's error. In 173 test designs the innermost atoms alone moved the mean by at most about 0.25 eV.", "bulk_HSE06_and_r2SCAN_edges_seconds_on_16_CPUs": 34, "crystals": ["Nb₂O₅ is indexed in C2/c, with a = 12.775 Å, b = 4.868 Å, c = 5.549 Å, β = 105.1°, as DFT relaxed it. It started from the Crystallography Open Database's entry 1528678, which PET-MAD relaxed first."], "structure_relaxed_by_PET_MAD": {"cell_angstrom": [[-0.386, 7.371, 0.0], [-13.671, 0.0, 0.0], [0.0, 0.0, 32.32]], "elements": ["O", "O", "O", "O", "O", "O", "O", "O", "Nb", "Nb", "Nb", "Nb", "O", "O", "O", "O", "Nb", "Nb", "Nb", "Nb", "O", "O", "O", "O", "O", "O", "O", "O", "O", "O", "O", "O", "O", "O", "O", "O", "Nb", "Nb", "Nb", "Nb", "O", "O", "O", "O", "Nb", "Nb", "Nb", "Nb", "O", "O", "O", "O", "O", "O", "O", "O", "O", "O", "O", "O", "O", "O", "O", "O", "Nb", "Nb", "Nb", "Nb", "O", "O", "O", "O", "Nb", "Nb", "Nb", "Nb", "O", "O", "O", "O", "O", "O", "O", "O", "Sr", "Sr", "Sr", "Sr", "Sr", "Sr", "Sr", "Sr", "Sr", "Sr", "Sr", "Sr", "Sr", "Sr", "Sr", "Sr", "Sr", "Sr", "Sr", "Sr", "Sr", "Sr", "Sr", "Sr"], "positions_angstrom": [[-4.258, 1.034, 5.5], [-11.094, 1.034, 5.5], [-13.674, 7.089, 5.932], [-6.838, 7.089, 5.932], [-6.268, 2.934, 6.226], [-13.104, 2.934, 6.226], [-2.388, 2.813, 6.386], [-9.224, 2.813, 6.386], [-4.377, 2.632, 6.434], [-11.212, 2.632, 6.434], [-4.729, 6.618, 6.453], [-11.564, 6.618, 6.453], [-4.43, 4.895, 5.97], [-11.265, 4.895, 5.97], [-1.076, 5.018, 7.196], [-7.912, 5.018, 7.196], [-0.902, 3.211, 7.415], [-7.738, 3.211, 7.415], [-1.027, 6.946, 7.417], [-7.863, 6.946, 7.417], [-2.923, 7.046, 7.075], [-9.759, 7.046, 7.075], [-5.725, 6.429, 7.998], [-12.56, 6.429, 7.998], [-4.505, 2.026, 8.12], [-11.34, 2.026, 8.12], [-0.257, 1.318, 8.31], [-7.093, 1.318, 8.31], [-6.296, 3.811, 9.027], [-13.131, 3.811, 9.027], [-2.051, 3.158, 9.089], [-8.887, 3.158, 9.089], [-1.093, 6.174, 9.51], [-7.928, 6.174, 9.51], [-3.977, 5.498, 9.834], [-10.812, 5.498, 9.834], [-5.89, 5.501, 9.843], [-12.725, 5.501, 9.843], [-5.727, 1.869, 9.9], [-12.562, 1.869, 9.9], [-5.386, 0.139, 10.266], [-12.221, 0.139, 10.266], [-2.51, 0.739, 10.394], [-9.345, 0.739, 10.394], [-2.551, 6.364, 10.72], [-9.388, 6.372, 10.743], [-2.455, 2.717, 10.762], [-9.192, 2.704, 10.814], [-4.365, 2.758, 10.872], [-11.118, 2.621, 11.037], [-0.419, 2.216, 11.051], [-7.175, 2.139, 11.22], [-6.281, 5.042, 11.644], [-13.036, 5.063, 11.658], [-2.048, 4.451, 11.686], [-8.92, 4.496, 11.745], [-1.213, 6.93, 12.351], [-8.048, 6.976, 12.397], [-3.864, 6.302, 12.38], [-10.813, 6.597, 12.341], [-2.488, 1.817, 12.745], [-9.237, 1.831, 12.862], [-5.409, 1.293, 13.756], [-12.967, 1.148, 14.554], [-0.209, 1.349, 12.889], [-7.299, 1.357, 13.258], [-0.689, 5.047, 13.108], [-7.471, 5.126, 13.144], [-0.466, 3.24, 13.538], [-7.285, 3.336, 13.752], [-4.138, 3.7, 14.468], [-11.123, 3.397, 14.137], [-3.547, 1.868, 14.212], [-11.131, 1.427, 13.415], [-4.074, 5.659, 14.015], [-11.05, 5.487, 13.793], [-6.049, 5.768, 14.362], [-12.944, 5.479, 14.441], [-2.109, 5.403, 14.553], [-9.133, 5.355, 14.475], [-2.217, 2.12, 15.616], [-7.791, 0.941, 15.066], [-3.892, 7.307, 15.091], [-11.057, 7.403, 14.698], [-3.515, 11.276, 16.758], [-1.495, 7.325, 15.951], [-9.331, 10.518, 15.52], [-6.111, 7.477, 16.092], [-13.459, 10.683, 15.721], [-9.654, 6.902, 16.404], [-3.803, 6.162, 19.963], [-1.575, 9.663, 19.97], [-8.264, 5.948, 19.953], [-6.328, 9.759, 19.805], [-12.87, 5.907, 19.634], [-10.812, 9.652, 19.751], [-3.992, 8.662, 23.318], [-1.521, 4.976, 23.318], [-8.549, 8.662, 23.318], [-6.078, 4.976, 23.318], [-13.106, 8.662, 23.318], [-10.634, 4.976, 23.318], [-4.121, 11.119, 26.82], [-1.649, 7.433, 26.82], [-8.678, 11.119, 26.82], [-6.206, 7.433, 26.82], [-13.235, 11.119, 26.82], [-10.763, 7.433, 26.82]]}, "structure_relaxed_by_DFT": {"cell_angstrom": [[-0.386, 7.371, 0.0], [-13.671, 0.0, 0.0], [0.0, 0.0, 32.32]], "elements": ["O", "O", "O", "O", "O", "O", "O", "O", "Nb", "Nb", "Nb", "Nb", "O", "O", "O", "O", "Nb", "Nb", "Nb", "Nb", "O", "O", "O", "O", "O", "O", "O", "O", "O", "O", "O", "O", "O", "O", "O", "O", "Nb", "Nb", "Nb", "Nb", "O", "O", "O", "O", "Nb", "Nb", "Nb", "Nb", "O", "O", "O", "O", "O", "O", "O", "O", "O", "O", "O", "O", "O", "O", "O", "O", "Nb", "Nb", "Nb", "Nb", "O", "O", "O", "O", "Nb", "Nb", "Nb", "Nb", "O", "O", "O", "O", "O", "O", "O", "O", "Sr", "Sr", "Sr", "Sr", "Sr", "Sr", "Sr", "Sr", "Sr", "Sr", "Sr", "Sr", "Sr", "Sr", "Sr", "Sr", "Sr", "Sr", "Sr", "Sr", "Sr", "Sr", "Sr", "Sr"], "positions_angstrom": [[-4.258, 1.034, 5.5], [-11.094, 1.034, 5.5], [-13.674, 7.089, 5.932], [-6.838, 7.089, 5.932], [-6.268, 2.934, 6.226], [-13.104, 2.934, 6.226], [-2.388, 2.813, 6.386], [-9.224, 2.813, 6.386], [-4.377, 2.632, 6.434], [-11.212, 2.632, 6.434], [-4.729, 6.618, 6.453], [-11.564, 6.618, 6.453], [-4.43, 4.895, 5.97], [-11.265, 4.895, 5.97], [-1.076, 5.018, 7.196], [-7.912, 5.018, 7.196], [-0.902, 3.211, 7.415], [-7.738, 3.211, 7.415], [-1.027, 6.946, 7.417], [-7.863, 6.946, 7.417], [-2.923, 7.046, 7.075], [-9.759, 7.046, 7.075], [-5.725, 6.429, 7.998], [-12.56, 6.429, 7.998], [-4.505, 2.026, 8.12], [-11.34, 2.026, 8.12], [-0.257, 1.318, 8.31], [-7.093, 1.318, 8.31], [-6.296, 3.811, 9.027], [-13.131, 3.811, 9.027], [-2.051, 3.158, 9.089], [-8.887, 3.158, 9.089], [-1.093, 6.174, 9.51], [-7.928, 6.174, 9.51], [-3.977, 5.498, 9.834], [-10.812, 5.498, 9.834], [-5.89, 5.501, 9.843], [-12.725, 5.501, 9.843], [-5.727, 1.869, 9.9], [-12.562, 1.869, 9.9], [-5.386, 0.139, 10.266], [-12.221, 0.139, 10.266], [-2.51, 0.739, 10.394], [-9.345, 0.739, 10.394], [-2.532, 6.36, 10.746], [-9.395, 6.377, 10.759], [-2.447, 2.71, 10.769], [-9.191, 2.725, 10.837], [-4.357, 2.75, 10.867], [-11.112, 2.649, 10.924], [-0.413, 2.156, 11.034], [-7.161, 2.142, 11.185], [-6.317, 5.036, 11.618], [-13.034, 5.096, 11.638], [-2.025, 4.414, 11.687], [-8.985, 4.499, 11.755], [-1.282, 6.906, 12.361], [-8.054, 6.952, 12.359], [-3.877, 6.232, 12.383], [-10.821, 6.714, 12.402], [-2.465, 1.825, 12.742], [-9.217, 1.851, 12.799], [-5.373, 1.251, 13.728], [-12.992, 1.058, 14.508], [-0.242, 1.35, 12.917], [-7.245, 1.316, 13.226], [-0.691, 5.047, 13.12], [-7.459, 5.104, 13.182], [-0.37, 3.239, 13.504], [-7.251, 3.287, 13.705], [-4.13, 3.664, 14.508], [-11.119, 3.329, 14.032], [-3.543, 1.856, 14.202], [-11.062, 1.204, 13.305], [-4.061, 5.636, 14.037], [-11.033, 5.331, 13.794], [-6.035, 5.727, 14.369], [-12.921, 5.486, 14.397], [-2.098, 5.359, 14.596], [-9.1, 5.284, 14.401], [-2.175, 2.059, 15.555], [-7.77, 0.85, 14.994], [-3.896, 7.268, 15.091], [-11.012, 7.499, 14.774], [-3.398, 11.204, 16.786], [-1.466, 7.295, 16.007], [-9.4, 10.362, 15.383], [-6.134, 7.45, 16.127], [-13.366, 10.653, 15.686], [-9.696, 6.717, 16.425], [-3.745, 6.238, 20.021], [-1.537, 9.75, 20.07], [-8.183, 6.1, 20.098], [-6.264, 9.873, 19.814], [-12.895, 6.036, 19.702], [-10.761, 9.805, 19.737], [-3.97, 8.721, 23.424], [-1.499, 5.035, 23.424], [-8.527, 8.721, 23.424], [-6.056, 5.035, 23.424], [-13.084, 8.721, 23.424], [-10.612, 5.035, 23.424], [-4.099, 11.178, 26.926], [-1.627, 7.492, 26.926], [-8.656, 11.178, 26.926], [-6.184, 7.492, 26.926], [-13.213, 11.178, 26.926], [-10.741, 7.492, 26.926]]}, "work_of_adhesion_is_capped": "The calculated work to part is larger than the metal's own work of cohesion, so the work of adhesion is the latter. The work to part is the interface's, and a margin of under about 0.1 J/m² doesn't settle which would break first.", "notes_on_the_results": {"warnings": ["The first layer's atoms have moved sideways against one another by 0.7 Å in rms, so that layer has turned or rearranged under the rest of the film, and the results are for that structure. In PET-MAD this placing takes 1.98 J/m² to part, against a median of 1.84 for all 16.", "The ceramic's top, from which the height is taken, is at its highest O, and 0.40 Å above the bare face's. Of the atoms in its outer 1 Å, 5 of 11 O have risen by 0.10 to 0.93 Å, 3 of 11 O have sunk by 0.18 to 0.65 Å and 3 of 4 Nb have sunk by 0.20 to 0.89 Å. The rest have kept their heights within 0.1 Å.", "Relaxed from where they part, the two sides would give 2.15 J/m². The work to part is less, since a side lies lower when it's relaxed as it was first made.", "By PET-MAD's energies of known phases, these two would react, by 0.82 eV an atom. This is their contact before any new phase has grown."]}, "run_times": ["search of a film's placings with PET-MAD (108 atoms): 142 s on 16 vCPUs (AMD EPYC).", "r²SCAN+rVV10 relaxation of a slab, 6 runs (24 to 108 atoms): 57 to 2,391 s each on 16 vCPUs (AMD EPYC, Intel Xeon).", "r²SCAN+rVV10 levels of a slab (108 atoms): 77 s on 16 vCPUs (Intel Xeon)."]}